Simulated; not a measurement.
{"formula": "CaB4O7", "space_group": "Pmn2_1", "property": "phonon spectrum", "method": {"name": "harmonic phonons by finite displacements in r²SCAN", "program": "The DFT code for the forces and phonopy 4.13 for the interpolation, with our own scripts for the force constants and sums", "known_error": "In our tests of r²SCAN on insulators without moments, the highest optical frequency at Γ, without any longitudinal shift, was typically 1.3% from the measured one (91 crystals) and the entropy at 298 K 1.2% (62), with nine in ten within about 6 and 4%, but one soft polar mode was 30% too low."}, "notes": ["The force constants are from frozen waves at 10 distinct wavevectors, on a superlattice that is at least 12 Å across.", "The LO–TO splitting is from Born charges and ε∞ found by perturbation theory with r²SCAN.", "The optical frequencies at Γ are without the shift of the longitudinal modes.", "The sums over the modes are given whether or not the crystal survives to each temperature, and leave out anharmonicity and thermal expansion.", "An instability between the calculated wavevectors could be missed, as could a weak one to a uniform strain.", "The Debye temperature is that of a Debye spectrum with the same mean frequency, and can lie far from the usual one, which rests on the sound waves.", "The dispersion's lines are in the reciprocal axes of the conventional cell, and run from Γ up to the wave that doubles the primitive cell. A point with * is interpolated, which is least sure for the lowest branches, and can make a real mode imaginary. At ζ = 0 the longitudinal modes have their shift for that direction.", "Wavevectors q are in the reciprocal axes of the conventional cell.", "The remaining notes are on the crystal's structure and ground state.", "A real form can lie above another if it is made at high pressure or temperature. DFT can also misrank two forms, as r²SCAN puts rutile above anatase, and hcp Co above bcc.", "The gap in r²SCAN is typically 20 to 30% too narrow, by our tests."], "caution": "The crystal's structure or ground state is in some doubt; see the notes after the results.", "structure": {"cell": {"a": 10.583, "b": 4.367, "c": 4.192}, "sites": [["Ca", "2a", 0, 0.1955, 0], ["B", "4b", 0.1206, 0.6731, 0.4933], ["B", "4b", 0.2493, 0.8218, 0.0164], ["O", "2a", 0, 0.7831, 0.6033], ["O", "4b", 0.1336, 0.7229, 0.1529], ["O", "4b", 0.1378, 0.3522, 0.5704], ["O", "4b", 0.2251, 0.8629, 0.6571]], "relaxed_in": "r²SCAN", "starting_structure": "a calculated one from the Materials Project"}, "values": {"has_imaginary_modes": false, "highest_frequency_cm-1": 1345, "optical_frequencies_at_gamma_cm-1": [110, 129, 143, 148, 154, 164, 173, 219, 260, 262, 277, 283, 286, 292, 305, 319, 367, 414, 443, 455, 470, 502, 504, 511, 517, 542, 572, 586, 616, 622, 635, 645, 655, 657, 663, 670, 731, 741, 747, 764, 770, 803, 809, 812, 813, 822, 830, 899, 901, 908, 936, 938, 963, 979, 986, 1000, 1004, 1034, 1063, 1067, 1068, 1073, 1078, 1098, 1110, 1155, 1193, 1215, 1344], "highest_longitudinal_frequency_at_gamma_cm-1": 1345, "frequencies_at_zone_boundary_cm-1": {"q = (1/2, 0, 0)": [81, 81, 91, 91, 129, 129, 132, 132, 179, 179, 240, 240, 269, 269, 286, 286, 306, 306, 351, 351, 426, 426, 449, 449, 513, 513, 535, 535, 557, 557, 582, 582, 624, 624, 641, 641, 666, 666, 725, 725, 738, 738, 766, 766, 805, 805, 816, 816, 828, 828, 905, 905, 921, 921, 950, 950, 984, 984, 1004, 1004, 1063, 1063, 1070, 1070, 1099, 1099, 1116, 1116, 1184, 1184, 1343, 1343], "q = (0, 1/2, 1/2)": [115, 115, 145, 145, 152, 152, 210, 210, 210, 210, 308, 308, 323, 323, 329, 329, 377, 377, 400, 400, 437, 437, 469, 469, 487, 487, 511, 511, 545, 545, 572, 572, 587, 587, 596, 596, 630, 630, 641, 641, 718, 718, 738, 738, 775, 775, 803, 803, 845, 845, 872, 872, 902, 902, 930, 930, 1010, 1010, 1086, 1086, 1101, 1101, 1133, 1133, 1151, 1151, 1176, 1176, 1215, 1215, 1220, 1220], "q = (1/2, 1/2, 1/2)": [115, 115, 143, 143, 157, 157, 197, 197, 224, 224, 299, 299, 319, 319, 352, 352, 360, 360, 406, 406, 427, 427, 471, 471, 496, 496, 511, 511, 552, 552, 567, 567, 581, 581, 604, 604, 614, 614, 651, 651, 709, 709, 748, 748, 768, 768, 817, 817, 834, 834, 883, 883, 899, 899, 925, 925, 1010, 1010, 1087, 1087, 1101, 1101, 1127, 1127, 1159, 1159, 1176, 1176, 1214, 1214, 1219, 1219], "q = (0, 0, 1/2)": [118, 118, 141, 141, 183, 183, 189, 189, 222, 222, 240, 240, 280, 280, 285, 285, 311, 311, 411, 411, 436, 436, 458, 458, 500, 500, 509, 509, 543, 543, 546, 546, 621, 621, 645, 645, 688, 688, 693, 693, 715, 715, 721, 721, 770, 770, 783, 783, 843, 843, 877, 877, 950, 950, 976, 976, 1020, 1020, 1043, 1043, 1055, 1055, 1085, 1085, 1150, 1150, 1189, 1189, 1198, 1198, 1224, 1224], "q = (1/2, 0, 1/2)": [118, 118, 141, 141, 168, 168, 203, 203, 226, 226, 239, 239, 266, 266, 290, 290, 326, 326, 403, 403, 439, 439, 452, 452, 490, 490, 523, 523, 540, 540, 551, 551, 628, 628, 639, 639, 678, 678, 700, 700, 714, 714, 724, 724, 768, 768, 787, 787, 844, 844, 876, 876, 941, 941, 984, 984, 1017, 1017, 1037, 1037, 1058, 1058, 1084, 1084, 1154, 1154, 1193, 1193, 1198, 1198, 1221, 1221], "q = (0, 1/2, 0)": [141, 147, 152, 160, 165, 173, 181, 184, 205, 224, 234, 244, 252, 287, 293, 309, 355, 355, 398, 407, 415, 425, 430, 438, 439, 461, 469, 541, 549, 560, 569, 585, 606, 621, 647, 657, 674, 689, 693, 707, 726, 736, 745, 751, 771, 776, 802, 808, 816, 831, 912, 918, 921, 931, 955, 983, 985, 1007, 1015, 1022, 1024, 1024, 1091, 1102, 1132, 1139, 1177, 1185, 1207, 1213, 1221, 1237], "q = (1/2, 1/2, 0)": [144, 144, 154, 154, 164, 164, 187, 187, 199, 199, 248, 248, 281, 281, 299, 299, 378, 378, 390, 390, 408, 408, 427, 427, 442, 442, 519, 519, 549, 549, 591, 591, 606, 606, 650, 650, 683, 683, 704, 704, 736, 736, 738, 738, 783, 783, 794, 794, 826, 826, 909, 909, 938, 938, 971, 971, 993, 993, 1011, 1011, 1020, 1020, 1100, 1100, 1139, 1139, 1182, 1182, 1208, 1208, 1230, 1230]}, "dispersion_cm-1": {"(ζ, 0, 0)": {"ζ = 0": [0, 0, 0, 110, 129, 143, 149, 154, 164, 219, 237, 260, 262, 278, 283, 286, 292, 305, 319, 367, 414, 443, 456, 470, 502, 504, 511, 517, 542, 572, 586, 616, 622, 635, 645, 657, 663, 666, 677, 731, 741, 747, 764, 770, 803, 809, 812, 822, 823, 830, 901, 908, 910, 936, 941, 963, 979, 991, 999, 1004, 1063, 1066, 1068, 1073, 1078, 1098, 1110, 1155, 1157, 1193, 1341, 1344], "ζ = 1/4*": [43, 47, 70, 107, 126, 129, 139, 152, 167, 208, 238, 251, 264, 273, 284, 287, 298, 304, 334, 362, 417, 442, 445, 461, 511, 514, 517, 518, 556, 565, 577, 614, 622, 625, 635, 652, 664, 668, 699, 734, 740, 743, 765, 769, 804, 808, 814, 819, 826, 830, 902, 907, 913, 931, 943, 959, 981, 989, 1001, 1004, 1063, 1065, 1068, 1073, 1086, 1102, 1107, 1136, 1173, 1191, 1342, 1344], "ζ = 1/2": [81, 81, 91, 91, 129, 129, 132, 132, 179, 179, 240, 240, 269, 269, 286, 286, 306, 306, 351, 351, 426, 426, 449, 449, 513, 513, 535, 535, 557, 557, 582, 582, 624, 624, 641, 641, 666, 666, 725, 725, 738, 738, 766, 766, 805, 805, 816, 816, 828, 828, 905, 905, 921, 921, 950, 950, 984, 984, 1004, 1004, 1063, 1063, 1070, 1070, 1099, 1099, 1116, 1116, 1184, 1184, 1343, 1343]}, "(0, ζ, 0)": {"ζ = 0": [0, 0, 0, 110, 143, 148, 154, 164, 173, 198, 219, 260, 263, 277, 283, 287, 292, 306, 319, 367, 414, 443, 455, 470, 502, 504, 511, 519, 542, 575, 586, 616, 622, 638, 645, 655, 657, 663, 670, 731, 741, 754, 764, 770, 803, 812, 813, 822, 826, 855, 899, 901, 936, 938, 942, 979, 986, 999, 1004, 1024, 1034, 1063, 1067, 1068, 1076, 1098, 1110, 1155, 1193, 1215, 1232, 1345], "ζ = 1/4*": [101, 109, 136, 147, 156, 164, 172, 174, 212, 216, 219, 240, 254, 267, 271, 284, 296, 336, 368, 397, 409, 430, 439, 473, 480, 485, 496, 507, 545, 566, 575, 592, 606, 627, 657, 658, 671, 681, 697, 709, 742, 743, 767, 778, 780, 792, 799, 811, 818, 830, 905, 905, 924, 940, 959, 979, 985, 1003, 1015, 1021, 1023, 1039, 1072, 1108, 1111, 1120, 1136, 1156, 1201, 1207, 1234, 1297], "ζ = 1/2": [141, 147, 152, 160, 165, 173, 181, 184, 205, 224, 234, 244, 252, 287, 293, 309, 355, 355, 398, 407, 415, 425, 430, 438, 439, 461, 469, 541, 549, 560, 569, 585, 606, 621, 647, 657, 674, 689, 693, 707, 726, 736, 745, 751, 771, 776, 802, 808, 816, 831, 912, 918, 921, 931, 955, 983, 985, 1007, 1015, 1022, 1024, 1024, 1091, 1102, 1132, 1139, 1177, 1185, 1207, 1213, 1221, 1237]}, "(0, 0, ζ)": {"ζ = 0": [0, 0, 0, 111, 129, 143, 148, 154, 173, 216, 219, 260, 262, 277, 284, 286, 293, 305, 319, 369, 414, 443, 455, 470, 502, 504, 511, 517, 542, 572, 586, 616, 622, 635, 646, 655, 663, 664, 670, 733, 741, 747, 770, 803, 809, 812, 813, 814, 830, 867, 899, 908, 919, 936, 938, 963, 979, 986, 1004, 1034, 1062, 1067, 1068, 1073, 1078, 1098, 1099, 1112, 1193, 1215, 1249, 1344], "ζ = 1/4*": [98, 108, 111, 145, 156, 164, 165, 175, 205, 229, 238, 243, 261, 268, 276, 280, 281, 329, 373, 376, 389, 437, 461, 472, 483, 492, 500, 510, 559, 578, 582, 600, 624, 632, 646, 649, 656, 673, 690, 721, 722, 724, 758, 770, 772, 781, 816, 818, 827, 861, 876, 876, 939, 947, 948, 968, 1008, 1013, 1033, 1045, 1057, 1057, 1059, 1099, 1103, 1114, 1134, 1144, 1207, 1209, 1241, 1296], "ζ = 1/2": [118, 118, 141, 141, 183, 183, 189, 189, 222, 222, 240, 240, 280, 280, 285, 285, 311, 311, 411, 411, 436, 436, 458, 458, 500, 500, 509, 509, 543, 543, 546, 546, 621, 621, 645, 645, 688, 688, 693, 693, 715, 715, 721, 721, 770, 770, 783, 783, 843, 843, 877, 877, 950, 950, 976, 976, 1020, 1020, 1043, 1043, 1055, 1055, 1085, 1085, 1150, 1150, 1189, 1189, 1198, 1198, 1224, 1224]}}, "density_of_states": {"bin_width_cm-1": 100, "percent_of_modes": [0, 11, 9, 7, 8, 9, 9, 10, 7, 6, 9, 8, 5, 0]}, "mean_frequency_cm-1": 655, "mean_frequency_by_element_cm-1": {"Ca": 163, "B": 860, "O": 609}, "debye_temperature_of_the_mean_frequency_K": 1257, "widest_gap_cm-1": 0, "zero_point_energy_meV_per_atom": 121.9, "vibrational_free_energy_meV_per_atom": {"50 K": 122, "100 K": 121, "200 K": 118, "298 K": 110, "600 K": 62, "1000 K": -50}, "vibrational_entropy_J_per_K_mol_atoms": {"50 K": 0.3, "100 K": 1.6, "200 K": 5.4, "298 K": 9.5, "600 K": 21.0, "1000 K": 32.0}, "isochoric_heat_capacity_J_per_K_mol_atoms": {"50 K": 0.9, "100 K": 3.3, "200 K": 8.2, "298 K": 12.5, "600 K": 19.8, "1000 K": 22.8}, "isochoric_specific_heat_at_298_K_J_per_g_K": 0.769, "mean_on_site_force_constant_N_per_m": {"Ca": 78, "B": 525, "O": 428}, "rms_displacement_along_one_axis_at_298_K_Å": {"Ca": 0.094, "B": 0.058, "O": 0.063}, "rms_displacement_along_one_axis_at_0_K_Å": {"Ca": 0.053, "B": 0.048, "O": 0.048}, "rms_displacement_by_axis_at_298_K_Å": {"Ca": {"a": 0.091, "b": 0.104, "c": 0.085}, "B": {"a": 0.058, "b": 0.059, "c": 0.058}, "O": {"a": 0.062, "b": 0.065, "c": 0.062}}}, "measured": ["Measured on CaB4O7 (P21/c): heat capacity 157.9 J/(mol K) (298 K).", "Measured on CaB4O7 (P21/c): standard entropy 32.2 cal/(mol K) (298 K).", "Measured on CaB4O7 (P21/c): standard entropy 32.2 cal/(mol K) (298 K, crystalline).", "Measured on CaB4O7 (P21/c): standard entropy 134.7 J/(mol K) (single crystal, 298 K)."], "ground_state": {"method": "r²SCAN", "program": "dft", "energy_above_hull_meV_per_atom": 6, "magnetic_order": "none"}, "notes_on_the_results": {"notes": ["The zone's boundary is listed only where a wave doubles the cell. The softest mode there has 43% of its kinetic energy on O, 41% on Ca and 16% on B, and moves the atoms mostly along b. Ca moves furthest.", "The spectrum has no gap wider than 6 cm⁻¹.", "The remaining notes are on the crystal's structure and ground state.", "The crystal lies 6 meV per atom above another structure of this formula, one from the Materials Project in space group P2_1/c."]}, "run_times": {"this_property": ["r²SCAN single point, 39 runs (24 atoms, 64 k-points): 19 to 22 s each on 4 vCPUs (AMD EPYC), summing to 13 min.", "r²SCAN single point, 131 runs (48 atoms, 32 k-points): 9 to 20 s each on 16 vCPUs (AMD EPYC), summing to 29 min.", "r²SCAN single point, 74 runs (96 atoms, 16 k-points): 19 to 44 s each on 16 vCPUs, summing to 29 min.", "r²SCAN DFPT permittivity and Born charges with their ground state (24 atoms, 60 k-points, further k-points of its own for the field's response): 16 s on 16 vCPUs (AMD EPYC).", "phonopy, phonon spectrum and thermal properties from given force constants (24 atoms): 6 s on 4 vCPUs (AMD EPYC).", "phonopy, phonon density of states from given force constants (24 atoms): 4 s on 4 vCPUs (AMD EPYC).", "phonopy, phonon dispersion from given force constants (24 atoms): 2 s on 4 vCPUs (AMD EPYC).", "Together these used 16 vCPU-hours."]}}